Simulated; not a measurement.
{"material": "amorphous Al₅₈Si₃₅Ba₇ oxynitride with 40% N", "nominal_atomic_percent": {"Al": 24.51, "Ba": 2.96, "N": 23.1, "O": 34.65, "Si": 14.79}, "how_its_cells_were_made": "The learned potential PET-MAD-S 1.6 cooled 6 melts of about 99 atoms (starting temperature 3700 to 4300 K) at 82 to 95 K/ps, with its pressure corrected to DFT's, to 45% of their starting temperature, and then to 300 K in a few ps. VASP, in r²SCAN+rVV10 without spin, then relaxed each glass's atoms and volume at 0 K. Springs kept the hot anions from pairing. So fast a quench leaves more disorder than a real glass has, and the composition may really crystallise or unmix.", "cell": "Number 6 of 6. One cell's values scatter about the glass's.", "atoms_in_the_cell": {"Al": 23, "Ba": 3, "N": 23, "O": 33, "Si": 15}, "structure": {"method": "A learned potential's quench, last relaxed in r²SCAN+rVV10 by our DFT code.", "cubic_cell_side_angstrom": 10.462, "positions_angstrom": {"Al": [[7.95, 6.04, 6.54], [0.09, 1.16, 5.27], [0.96, 1.73, 2.48], [0.03, 3.37, 0.36], [8.81, 1.1, 8.5], [6.01, 8.64, 0.66], [8.7, 5.52, 9.04], [5.58, 6.64, 8.55], [4.04, 4.77, 4.26], [3.1, 5.67, 9.72], [1.97, 4.66, 1.78], [5.57, 10.12, 5.13], [0.27, 7.11, 0.74], [6.39, 7.24, 3.74], [3.01, 6.51, 6.97], [8.19, 4.47, 4.18], [7.52, 8.9, 6.99], [8.63, 8.63, 1.76], [5.21, 5.77, 1.52], [9.18, 8.98, 9.57], [3.62, 3.02, 0.87], [1.98, 9.83, 7.37], [4.54, 9.24, 7.6]], "Ba": [[0.03, 8.03, 4.87], [4.77, 2.58, 7.47], [1.53, 0.29, 10.38]], "N": [[3.58, 6.13, 5.32], [3.56, 4.96, 0.87], [1.65, 0.0, 2.72], [1.46, 10.46, 5.67], [7.17, 2.22, 0.83], [9.77, 6.96, 9.46], [0.66, 2.44, 4.09], [1.14, 6.51, 7.27], [4.65, 2.14, 2.1], [10.01, 1.98, 6.93], [6.39, 0.84, 3.9], [9.27, 4.76, 7.29], [2.01, 7.18, 9.85], [5.36, 8.32, 4.76], [4.07, 5.66, 8.24], [3.22, 8.37, 6.64], [1.79, 2.84, 1.14], [0.33, 5.11, 1.16], [10.04, 5.12, 4.0], [0.52, 9.17, 8.38], [2.79, 8.65, 3.98], [8.16, 4.41, 2.36], [3.38, 9.61, 8.95]], "O": [[6.02, 8.21, 7.79], [2.29, 4.54, 3.51], [7.34, 9.85, 5.58], [9.83, 2.05, 1.5], [2.08, 1.41, 7.97], [1.22, 3.98, 8.35], [7.83, 8.59, 3.44], [8.32, 9.88, 8.16], [7.98, 3.3, 5.44], [4.67, 3.13, 4.64], [1.33, 7.48, 2.17], [9.24, 6.94, 2.0], [8.31, 10.45, 2.17], [7.7, 2.41, 7.97], [5.71, 10.35, 0.67], [7.12, 5.81, 8.18], [5.27, 5.48, 3.23], [8.6, 7.6, 6.64], [3.92, 0.64, 4.37], [8.88, 0.44, 10.17], [5.92, 7.41, 1.94], [4.62, 2.19, 10.09], [7.68, 8.49, 0.2], [8.73, 4.18, 10.22], [6.29, 4.91, 0.43], [5.1, 0.18, 6.76], [10.37, 2.22, 9.4], [10.14, 8.89, 0.72], [1.26, 4.23, 5.92], [3.25, 8.88, 1.12], [9.35, 0.22, 4.43], [7.36, 5.92, 4.86], [4.87, 7.57, 10.08]], "Si": [[5.0, 1.79, 3.7], [9.58, 5.38, 2.36], [7.49, 3.92, 0.88], [5.58, 1.48, 0.81], [0.56, 4.97, 7.17], [3.81, 7.79, 5.07], [2.44, 10.32, 4.31], [0.88, 4.06, 4.35], [8.49, 1.18, 1.09], [0.71, 7.51, 8.6], [3.32, 8.35, 10.02], [0.83, 2.38, 8.04], [8.68, 3.12, 6.87], [2.22, 8.8, 2.41], [7.82, 10.3, 3.98]]}}, "density": {"method": "The volume that VASP's r²SCAN+rVV10 gave after the learned potential's quench.", "known_error": "It was 4% from the measured density (root mean square) in 45 oxide glasses and dense films.", "g_per_cm3": 3.34}, "thermal_conductivity": {"method": "Calculated by the harmonic theory of Allen and Feldman, in r²SCAN+rVV10 without spin, by our plane-wave PAW DFT code. That relaxed the cell's atoms again at its volume, to 0.003 eV/Å, and found its force constants by perturbation theory, at 500 eV and Γ. They were interpolated to 4×4×4 wavevectors, with the long-ranged forces of the Born charges. A mode's diffusivity sums its couplings to the others by the heat flux, and we gave that sum's delta function a Gaussian's standard deviation of 1.6 meV, which is four spacings of the lower half of the modes. The modes have Bose–Einstein statistics, and the structure is frozen at every temperature. Anharmonicity, the long free paths of sound waves, any electrons' heat and a film's interfaces are left out.", "known_error": "It usually reads low, and it failed its check on films. For about 55 bulk oxide glasses at room temperature, it gave a median 0.8 of the measured value, and 0.65 to 1.1 for eight in ten. About a quarter of those were measured as diffusivities, which we multiplied by our own heat capacities. For 19 oxide and nitride films the median was 0.8 too, but that range was 0.5 to 1.6, and it predicted the changes between one laboratory's films no better than assuming none. In–Zn and In–Ga–Zn oxides read 0.45 to 0.75, and no oxide of Hf or Zr could be checked. Other temperatures are nearly unchecked, and the cold values can be much lower still, as Si₃N₄'s was at 100 K.", "at_300_k_w_per_m_k": 1.16, "along_x_y_and_z_at_300_k_w_per_m_k": [1.11, 1.14, 1.23], "by_temperature_w_per_m_k": {"100 K": 0.457, "150 K": 0.719, "200 K": 0.913, "250 K": 1.05, "300 K": 1.16, "400 K": 1.29, "500 K": 1.37, "600 K": 1.42}}, "dielectric_response": {"method": "Perturbation theory in r²SCAN+rVV10 by our DFT code, on a shifted 2×2×2 mesh, with the ions' part from the harmonic modes at Γ. One soft mode can dominate that part in a cell.", "known_error": "These weren't themselves checked against measurements. In 356 oxide cells both constants were a median 2% above those of a method in VASP, whose static constant erred by about 25% against measured oxides. That one was 1.6 to 1.8 times too high for five of nine films with much La or Zr, and only 0.4 to 0.6 of the four highest measured constants, those of Nb₂O₅, SrTa₂O₆, LaLuO₃ and a bismuth borate.", "electronic_dielectric_constant": 3.33, "static_dielectric_constant": 9.29, "mean_born_charges_e": {"Al": 2.73, "Ba": 2.72, "N": -2.28, "O": -1.97, "Si": 3.1}}, "run_times": ["r²SCAN+rVV10 relaxation, perturbation theory with a field and Allen–Feldman sums in our DFT code (97 atoms): 332 s on 16 vCPUs (AMD EPYC)."]}